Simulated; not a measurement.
{"formula": "C9H11CdClN6O", "space_group": "P-1", "property": "band gap", "method": {"name": "HSE06, without phonons or spin–orbit coupling, but for the values that name the coupling", "program": "dft"}, "notes": ["HSE06's band edges were sought on its k-mesh, at points where the ground state's bands lie at or near their edges, and where its own levels pointed to a narrower gap. So a place that symmetry doesn't fix is usually taken from those bands, and is only rough.", "Coordinates of k are in the reciprocal axes of the conventional cell."], "values": {"band_gap_eV": 4.5, "gap_type": "indirect, but nearly direct", "valence_top_at": "Γ", "conduction_bottom_at": "near k = (0.47, −0.17, 0.25)", "least_direct_gap_eV": 4.52, "least_direct_gap_at": "Γ", "band_gap_with_spin_orbit_eV": 4.5}, "structure": {"cell": {"a": 6.915, "b": 9.664, "c": 9.829, "alpha": 78.5, "beta": 85.41, "gamma": 76.49}, "sites": [["Cd", "2i", 0.2348, 0.0188, 0.1459], ["C", "2i", 0.0423, 0.5183, 0.7399], ["C", "2i", 0.1254, 0.3212, 0.9367], ["C", "2i", 0.1263, 0.1441, 0.4455], ["C", "2i", 0.1507, 0.2102, 0.554], ["C", "2i", 0.2926, 0.5198, 0.906], ["C", "2i", 0.3316, 0.2457, 0.5635], ["C", "2i", 0.4002, 0.8948, 0.7434], ["C", "2i", 0.4449, 0.1467, 0.3593], ["C", "2i", 0.4812, 0.2139, 0.4644], ["O", "2i", 0.2088, 0.2606, 0.0474], ["N", "2i", 0.1225, 0.9371, 0.8502], ["N", "2i", 0.1532, 0.4468, 0.8634], ["N", "2i", 0.2133, 0.8793, 0.7442], ["N", "2i", 0.2489, 0.9863, 0.9114], ["N", "2i", 0.2692, 0.1125, 0.3495], ["N", "2i", 0.425, 0.9604, 0.8463], ["H", "2i", -0.0137, 0.1177, 0.4317], ["H", "2i", 0.0192, 0.2754, 0.8921], ["H", "2i", 0.0465, 0.3768, 0.2435], ["H", "2i", 0.0562, 0.5478, 0.2803], ["H", "2i", 0.0286, 0.231, 0.6291], ["H", "2i", 0.1446, 0.5356, 0.6506], ["H", "2i", 0.2184, 0.6307, 0.914], ["H", "2i", 0.3497, 0.4603, 1.0057], ["H", "2i", 0.3608, 0.2941, 0.648], ["H", "2i", 0.3746, 0.762, 0.5303], ["H", "2i", 0.4158, 0.5219, 0.8291], ["Cl", "2i", 0.2952, 0.7502, 0.2266]], "relaxed_in": "r²SCAN+rVV10", "starting_structure": "a measured one from the Crystallography Open Database"}, "ground_state": {"method": "r²SCAN+rVV10", "program": "dft", "energy_above_hull_meV_per_atom": 215, "band_gap_eV": 3.58, "magnetic_order": "none"}, "notes_on_the_results": {"notes": ["Spin–orbit coupling doesn't change the gap in r²SCAN on this structure, and so is taken not to change HSE06's.", "The remaining notes are on the crystal's structure and ground state.", "Its volume ends 6% smaller than in the measured structure from which it began. The calculation leaves out thermal and zero-point expansion."], "on_the_method": {"known_error": "In our tests on crystals other than halides to which it gave 4 to 6 eV, HSE06 missed 14 measured band gaps by 0.4 eV on average, nearly always too narrow, and 28 edges of absorption by as much, either way."}}, "run_times": {"this_property": ["HSE06 single point with band energies (58 atoms, 12 k-points, bands at 7 k-points): 43 s on 32 vCPUs (AMD EPYC).", "r²SCAN single point, 2 runs (58 atoms): 12 s (18 k-points) and 30 s (72 k-points) on 16 vCPUs (AMD EPYC).", "r²SCAN single point with band energies, 2 runs (58 atoms, 18 k-points): 14 s (bands at 22 k-points) and 35 s (bands at 95 k-points) on 16 vCPUs (AMD EPYC).", "r²SCAN+SOC single point with band energies (58 atoms, 18 k-points, with a search for the band edges over many further k-points): 37 s on 16 vCPUs (AMD EPYC).", "Together these used 57 vCPU-minutes.", "Of these, the runs added for a study of the band edges with spin–orbit coupling (methods run: r²SCAN, r²SCAN+SOC) used 34 vCPU-minutes.", "A calculation may also rest on runs that weren't added for it."]}}